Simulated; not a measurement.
{"formula": "LaS", "space_group": "P6_3/mmc", "property": "magnetic ground state among collinear orders", "method": {"name": "r²SCAN+rVV10", "program": "dft", "known_error": "On metals with no moment on V to Ni or in an f shell in our tests, it told rightly whether a magnet has a net moment or is an antiferromagnet in 4 of 7, gave moments to 7 of 18 that have no magnetic order, and made weak magnets' moments several times too large. Its competing phases and elements may have used any of our builds. Put on one zero, their energies agreed within 0.13 meV per atom in nine of ten, but about one magnetic run in fifty ended in another state."}, "notes": ["The moments are spins alone, and a site's is that within a sphere whose radius is about 0.4 of its atom's shortest bond."], "caution": "Some of these results are doubtful; see the notes after them.", "structure": {"cell": {"a": 4.067, "c": 7.147}, "sites": [["La", "2c", "1/3", "2/3", 0.25], ["S", "2a", 0, 0, 0]], "relaxed_in": "r²SCAN+rVV10", "starting_structure": "a calculated one from the Open Quantum Materials Database"}, "values": {"magnetic_order": "antiferromagnetic", "kind_of_order_is_decided_in_this_method": true, "net_moment_μB_per_formula_unit": 0.0, "site_moments_μB": {"La": [0.14, -0.14]}, "list_of_orders": [{"order": "the ground state's order", "energy_meV_per_magnetic_atom": -13.3}, {"order": "no moments", "energy_meV_per_magnetic_atom": 0}]}, "ground_state": {"method": "r²SCAN+rVV10", "program": "dft", "energy_above_hull_meV_per_atom": 65}, "notes_on_the_results": {"notes": ["By their coarse meshes of k-points, the list's energies can be several meV off.", "The crystal lies 65 meV per atom above another structure of this formula, a measured one (COD 1539531) in space group Fm-3m.", "Spins are parallel out to 4.07 Å, and opposed in all of the La–La pairs at 4.28 Å and in all at 5.90 Å. The spins form alternating (001) layers, 3.6 Å apart. The pairs that S bridges at over 140° are La–S–La at 5.90 Å (180°), all opposed. Only some starts reach its moments, and DFT often gives such a metal moments that the real one lacks, so this one's may not be real.", "This is the lowest state found from seven collinear starts. The list's distances and energies, per La, are from rougher runs with fewer k-points, on the structure relaxed from parallel spins. With the two compared states relaxed and with the full k-points, this state lies 13.5 meV per La below the state without moments."]}}